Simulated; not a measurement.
{"formula": "BaAsN", "space_group": "C2/m", "property": "orbital make-up of the electronic states", "method": {"name": "r²SCAN+rVV10, with Löwdin's projections of the states", "program": "our DFT code", "known_error": "In our tests on 61 crystals, our DFT code and VASP agreed within 0.05 eV on a centre and 1 point on a share nine times in ten, but another choice of orbitals often changes a share by 10 to 60% of itself, and typically moves a centre by 0.1 eV, or by 0.3 for an early metal's d and 0.7 for a metal's p."}, "notes": ["Our DFT code projects the states on free atoms' orbitals, made orthogonal by Löwdin's method, and our own script averages over energy, so counts and shares are approximate.", "A shell's centre is the mean energy of the middle 80% of its filled states, over all its element's atoms, and its marks are the means around their 10% and 90% points. Its count includes its share of the bonds, so a formally empty shell has one too.", "What a shell has below the lowest energy that is counted, as in the 2s bands of N, O and F, is left out, so its count can be short.", "Energies are from the Fermi level, and states are counted down to −12 eV, or −17 for Ba 5p and As 4s. A shell may have gaps between its marks, so its centre is a mean and needn't be a level. Weight in a distant band can pull a mark far out, and the centre too.", "Densities of states are of both spins, and are converged to about 5%, except beside narrow peaks and in dips. Those at the Fermi level are averaged over about 0.1 eV, so beside a steep edge they take in its tail.", "The rest of the states lies in shells that aren't named, such as most elements' outer s, or in no orbital, as between the atoms. Most metals' empty p shells aren't projected on, so their neighbours' counts and shares take in part of that weight.", "The empty d shell of Ba is projected on for the shares, and not for the counts.", "The d shell of Ba is wide enough to take in part of the neighbours' states, so its weight at the Fermi level can be too high.", "These states are calculated without spin–orbit coupling, which would split Ba 5p."], "structure": {"cell": {"a": 16.387, "b": 4.512, "c": 4.461, "beta": 94.96}, "sites": [["Ba", "4i", 0.1354, 0, 0.4647], ["As", "4i", 0.2883, 0, 0.0117], ["N", "4i", 0.023, 0, 0.9074]], "relaxed_in": "r²SCAN+rVV10", "starting_structure": "a calculated one from the Alexandria database"}, "values": {"filled_shells": {"Ba 5p": {"electrons_per_atom": 6.0, "centre_eV": -13.87, "lower_mark_eV": -14.3, "upper_mark_eV": -12.5}, "As 4s": {"electrons_per_atom": 1.8, "centre_eV": -10.59, "lower_mark_eV": -13.4, "upper_mark_eV": -6.6}, "As 4p": {"electrons_per_atom": 4.0, "centre_eV": -2.63, "lower_mark_eV": -5.2, "upper_mark_eV": -1.0}, "N 2p": {"electrons_per_atom": 3.3, "centre_eV": -7.35, "lower_mark_eV": -9.3, "upper_mark_eV": -2.3}}, "states_at_the_fermi_level_per_eV_per_atom": 0.49, "mean_states_per_eV_per_atom_in_ranges_from_the_fermi_level": {"−1.5 to 0 eV": 0.34, "−0.3 to 0 eV": 0.34, "0 to 0.3 eV": 0.43, "0 to 1.5 eV": 0.46}, "shares_at_the_fermi_level_percent": {"N 2p": 45, "Ba 5d": 23, "As 4p": 22, "As 4s": 3, "the rest": 6}, "states_at_the_fermi_level_per_eV_per_atom_of_its_element": {"Ba 5d": 0.34, "As 4s": 0.048, "As 4p": 0.33, "N 2p": 0.66}}, "ground_state": {"method": "r²SCAN+rVV10", "program": "our DFT code", "energy_above_hull_meV_per_atom": 87, "magnetic_order": "none"}, "notes_on_the_results": {"notes": ["Within 1.5 eV of the Fermi level the density of states, per eV and atom and averaged over about 0.1 eV, is highest (0.71) at +0.60 eV. It stays above half of that from −0.13 to +0.97 eV. Within 1.5 eV of the Fermi level it is lowest (0.21) at +1.10 eV."]}, "run_times": {"this_property": ["Our DFT code, r²SCAN+rVV10 single point with density of states, 2 runs (6 atoms, 8×8×8 k-mesh, 15×15×15 k-mesh for the density of states): 22 to 50 s each on 16 vCPUs.", "Of these, the runs added for the analysis of the shells (methods run: r²SCAN+rVV10) used 13 vCPU-minutes.", "Of these, the runs added for the analysis of the Fermi level (methods run: r²SCAN+rVV10) used 5.9 vCPU-minutes.", "A calculation may also rest on runs that weren't added for it."]}}